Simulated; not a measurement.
{"formula": "Eu2(CO3)2(C2O4)·2H2O", "space_group": "Amm2", "property": "a calculation that gave no result", "of": {"calculation": "Bader's analysis"}, "method": {"name": "Bader's analysis, for the crystal as relaxed in r²SCAN", "program": "dft"}, "notes": ["The remaining notes are on the crystal's structure and ground state.", "r²SCAN puts Eu's filled 4f levels too high, which narrows the gap of a compound of divalent Eu or closes it, and its volume can be 5% too small. It also binds trivalent Eu too weakly, by about 0.6 eV for each Eu atom beyond its usual error, in our test against measurement.", "Beside the open 4f shell of trivalent Ce, Eu or Yb, the gap in r²SCAN usually opens at the 4f levels, and was 4 to 8 times too narrow in our tests on five oxides.", "r²SCAN can choose the wrong magnetic order, or give one to a crystal that really has none."], "caution": "The crystal's structure or ground state is in some doubt; see the notes after the results.", "structure": {"cell": {"a": 4.841, "b": 15.294, "c": 7.972}, "sites": [["Eu", "4d", 0, 0.2078, 0], ["H", "4d", 0, 0.0977, 0.4013], ["H", "4d", 0, 0.0975, 0.6038], ["C", "2a", 0, 0, 0.101], ["C", "2a", 0, 0, 0.9054], ["C", "4e", 0.5, 0.2289, 0.1906], ["O", "4d", 0, 0.0732, 0.1717], ["O", "4d", 0, 0.0731, 0.8341], ["O", "4d", 0, 0.1333, 0.5028], ["O", "4e", 0.5, 0.1872, 0.0493], ["O", "8f", 0.2665, 0.2492, 0.2525]], "relaxed_in": "r²SCAN", "starting_structure": "a measured one from the Crystallography Open Database"}, "ground_state": {"method": "r²SCAN", "program": "dft", "energy_above_hull_meV_per_atom": 15, "magnetic_order": "ferrimagnetic"}, "notes_on_the_results": {"notes": ["The DFT code has no result, since this run didn't finish.", "The remaining notes are on the crystal's structure and ground state.", "Its Eu has a moment of about 6 μB, which marks it as trivalent, or nearly so. The real trivalent ion has no moment in its ground state, since its orbital moment, which is left out here, cancels its spin. r²SCAN also puts its one empty majority-spin 4f level at or just above the Fermi level, which closes any real gap or makes it far too narrow.", "Its opposed Eu moments are equal, as in an antiferromagnet, and it counts as ferrimagnetic only because the cell that was calculated lacks the symmetry that relates their sites in the structure that is given.", "In its magnetic order, a distortion shifts atoms by up to 0.10 Å, which is averaged out in the structure that is given."]}, "run_times": {"this_calculation": ["r²SCAN single point with Bader charges, with its SCF unconverged (44 atoms, 96 k-points, spin-polarised): 14 min on 16 vCPUs (AMD EPYC).", "r²SCAN single point with Bader charges, stopped by an error, 2 runs (44 atoms, 96 k-points, spin-polarised): 12 to 46 min each on 16 vCPUs (AMD EPYC).", "Together these used 19 vCPU-hours."]}}